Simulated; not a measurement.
{"formula": "Li14Mn2Se9", "space_group": "P-3", "property": "orbital make-up of the electronic states", "method": {"name": "r²SCAN, with Löwdin's projections of the states", "program": "our DFT code", "known_error": "In our tests on 61 crystals, our DFT code and VASP agreed within 0.05 eV on a centre and 1 point on a share nine times in ten, but another choice of orbitals often changes a share by 10 to 60% of itself, and typically moves a centre by 0.1 eV, or by 0.3 for an early metal's d and 0.7 for a metal's p."}, "notes": ["Our DFT code projects the states on free atoms' orbitals, made orthogonal by Löwdin's method, and our own script averages over energy, so counts and shares are approximate.", "A shell's centre is the mean energy of the middle 80% of its filled states, over all its element's atoms, and its marks are the means around their 10% and 90% points. Its count includes its share of the bonds, so a formally empty shell has one too.", "Energies are from the valence-band top, and states are counted down to −12 eV, or −17 for Se 4p. A shell may have gaps between its marks, so its centre is a mean and needn't be a level. Weight in a distant band can pull a mark far out, and the centre too.", "The shares of the highest filled and the lowest empty state are means over any states that are degenerate with them. Those within 0.3 eV can differ, since a flatter band nearby can outweigh that state.", "The rest of the states lies in shells that aren't named, such as most elements' outer s, or in no orbital, as between the atoms. At the lowest empty state it is so large that the named shells are a poor description. Most metals' empty p shells aren't projected on, so their neighbours' counts and shares take in part of that weight.", "These states are calculated without spin–orbit coupling, which would split Se 4p.", "The remaining notes are on the crystal's structure and ground state.", "r²SCAN can choose the wrong magnetic order, or give one to a crystal that really has none."], "caution": "The crystal's structure or ground state is in some doubt; see the notes after the results.", "structure": {"cell": {"a": 7.396, "c": 10.37}, "sites": [["Li", "2c", 0, 0, 0.2503], ["Li", "6g", 0.0179, 0.3442, 0.0884], ["Li", "6g", 0.0332, 0.6745, 0.4109], ["Mn", "2d", "1/3", "2/3", 0.7453], ["Se", "1a", 0, 0, 0], ["Se", "2d", "1/3", "2/3", 0.9882], ["Se", "6g", 0.0236, 0.6867, 0.6621]], "relaxed_in": "r²SCAN", "starting_structure": "a calculated one from the Alexandria database"}, "values": {"filled_shells": {"Mn 3d": {"electrons_per_atom": 5.4, "centre_eV": -2.36, "lower_mark_eV": -3.3, "upper_mark_eV": -0.4}, "Se 4p": {"electrons_per_atom": 5.3, "centre_eV": -1.91, "lower_mark_eV": -3.2, "upper_mark_eV": -0.7}}, "shares_within_0.3_eV_of_the_valence_band_top_percent": {"Se 4p": 72, "Mn 3d": 25, "the rest": 4}, "shares_within_0.3_eV_of_the_conduction_band_bottom_percent": {"Mn 3d": 69, "Se 4p": 6, "the rest": 25}, "shares_of_the_highest_filled_state_percent": {"Se 4p": 75, "Mn 3d": 22, "the rest": 2}, "shares_of_the_lowest_empty_state_percent": {"Mn 3d": 42, "Se 4p": 6, "the rest": 52}}, "ground_state": {"method": "r²SCAN", "program": "our DFT code", "energy_above_hull_meV_per_atom": 11, "magnetic_order": "antiferromagnetic"}, "notes_on_the_results": {"notes": ["The remaining notes are on the crystal's structure and ground state.", "Without a U, the gap in r²SCAN of a compound with moments on an open d shell can be several times too narrow."]}, "run_times": {"this_property": ["Our DFT code, r²SCAN single point with density of states (50 atoms, 36 k-points, 225-point k-mesh for the density of states, spin-polarised): 4.1 min on 16 vCPUs (AMD EPYC)."]}}